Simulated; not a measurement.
{"formula": "Bi", "space_group": "R-3m", "property": "sound speeds, the Debye temperature, and rough estimates of the thermal conductivity", "method": {"name": "Christoffel's equation for sound, starting from the crystal as relaxed in r²SCAN", "program": "VASP 6.6.1", "run_in": "r²SCAN", "by_quantity": ["Debye temperature, longitudinal speed of sound, transverse speed of sound: r²SCAN, from the elastic constants"], "in_general": "The elastic constants, from strained cells in the ground state's own method, give the speeds and the Debye temperature. Cahill's model gives the conductivity of a glass, and Slack's formula a rough one for the crystal, with no scattering calculated and the anharmonicity guessed from Poisson's ratio. In our test on 51 measured crystals, with r²SCAN's elastic constants, Slack's was typically off by a factor of 2.6, either way. The ground state's own program gives the stresses. Our own scripts fit the elastic constants to them, and apply the published formulas.", "caveats": ["r²SCAN has no long-range dispersion forces, so any speed that rests on contacts between neutral layers, chains or molecules is unsure."]}, "notes": ["r²SCAN has no long-range dispersion forces, so any speed that rests on contacts between neutral layers, chains or molecules is unsure."], "values": {"longitudinal_sound_speed_of_a_polycrystal_in_km/s": 2.27, "shear_sound_speed_of_a_polycrystal_in_km/s": 1.24, "Debye_mean_of_the_sound_speeds_in_km/s": 1.3, "highest_sound_speed_in_any_direction_in_km/s": 2.87, "lowest_sound_speed_in_any_direction_in_km/s": 0.92, "acoustic_impedance_of_a_polycrystal_in_MRayl": 21.5, "Debye_temperature_from_the_elastic_constants_in_K": 116, "least_lattice_thermal_conductivity_at_300_K_by_Cahill's_model_in_W/(m_K)": 0.24, "lattice_thermal_conductivity_at_300_K_by_Slack's_formula_in_W/(m_K)": 2.5}, "structure": {"cell": {"a": 4.543, "c": 12.282}, "sites": [["Bi", "6c", 0, 0, 0.2318]], "relaxed_in": "r²SCAN", "starting_structure": "a measured one from the Crystallography Open Database"}, "notes_on_the_results": {"notes": ["Sound, from the elastic constants by VASP's r²SCAN: in a polycrystal 2.27 km/s lengthwise and 1.24 in shear, from a bulk modulus of 29.4 GPa, a shear modulus of 14.5 GPa and a density of 9.49 g/cm³. Its acoustic impedance is 21.5 MRayl.", "The three waves' speeds in km/s are 2.80, 1.75 and 0.92 along a; 1.68, 1.13 and 1.13 along c. Over all directions they range from 0.92 to 2.87.", "Debye temperature: 116 K, from a mean speed of 1.30 km/s, which is over the single crystal's directions and weights the slowest waves most.", "Cahill's model gives 0.24 W/(m K) at 300 K for the conductivity that its lattice would have as a glass, which is roughly the least that it could have.", "Slack's formula gives 2.5 W/(m K) at 300 K, for 2 atoms in the primitive cell and a Grüneisen parameter of 1.70, which is only guessed from Poisson's ratio, 0.29. No scattering of phonons was calculated."]}, "run_times": {"this_calculation": ["The learned potential PET-OMat, finite-difference Hessian to precondition DFT's relaxation, 4 runs (2 atoms): 9 to 10 s each on 4 vCPUs (AMD EPYC), summing to 37 s.", "VASP, r²SCAN relaxation in a fixed cell for the elastic constants, 4 runs (2 atoms, 18×18×18 k-mesh): from 14 min (3 steps) to 17 min (4 steps) on 32 vCPUs (AMD EPYC), summing to 63 min.", "Together these used 33 vCPU-hours."]}}